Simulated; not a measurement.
{"material": "amorphous Si₉₃O₇ at 2.329 g/cm³", "nominal_atomic_percent": {"O": 7.0, "Si": 93.0}, "how_its_cells_were_made": "Learned potentials (NEPs) cooled 6 melts of about 100 atoms (starting temperature 2000 to 2200 K) at 3.4 to 60 K/ps, at the stated density. Of several coolings of each, the amorphous one of lowest energy was annealed by the learned potential PET-MAD. The amorphous ones were 6 from NEP89. VASP, in r²SCAN+rVV10 without spin, then relaxed each glass's atoms at 0 K. Springs hindered gas molecules from forming while it was hot. The density is an input. So fast a quench leaves far more dangling bonds than a real film has, and the composition may really crystallise or unmix.", "cell": "Number 4 of 6. One cell's values scatter about the glass's.", "atoms_in_the_cell": {"O": 7, "Si": 93}, "structure": {"method": "A learned potential's quench, last relaxed in r²SCAN+rVV10 by our DFT code.", "cubic_cell_side_angstrom": 12.476, "positions_angstrom": {"O": [[1.56, 1.9, 7.03], [4.7, 1.69, 3.84], [12.28, 0.57, 4.14], [2.19, 1.46, 3.66], [1.21, 4.52, 6.94], [3.0, 3.28, 5.33], [0.43, 3.0, 4.89]], "Si": [[4.87, 11.12, 0.7], [9.37, 7.77, 7.41], [5.45, 7.42, 8.95], [7.46, 4.69, 7.73], [3.47, 4.24, 2.22], [6.03, 1.41, 6.75], [4.23, 4.66, 7.94], [11.08, 2.23, 11.13], [3.98, 3.65, 10.01], [3.59, 10.27, 2.54], [10.63, 5.9, 3.44], [7.86, 10.96, 11.3], [10.05, 10.33, 10.72], [1.95, 6.68, 11.5], [8.1, 7.15, 11.23], [5.51, 0.51, 4.65], [8.78, 11.17, 7.53], [0.25, 3.29, 9.88], [7.55, 0.72, 11.97], [3.84, 8.04, 1.87], [10.8, 5.87, 7.3], [2.28, 3.16, 0.48], [12.13, 7.93, 3.89], [9.1, 2.24, 3.37], [3.44, 6.8, 7.9], [8.54, 2.32, 1.03], [5.3, 0.93, 0.38], [0.63, 1.94, 3.66], [12.11, 11.42, 3.52], [7.22, 6.22, 1.37], [9.17, 5.08, 10.75], [10.88, 9.82, 0.38], [8.75, 9.29, 3.85], [4.89, 9.7, 8.82], [6.97, 10.14, 0.86], [3.91, 7.89, 12.01], [1.28, 9.98, 6.97], [0.2, 2.75, 1.56], [7.74, 0.45, 4.04], [6.28, 3.02, 0.94], [5.75, 4.68, 2.4], [10.15, 1.96, 6.88], [0.57, 6.05, 6.61], [5.78, 3.74, 6.47], [9.05, 7.27, 2.47], [5.96, 7.1, 5.3], [6.86, 10.96, 9.08], [6.47, 9.03, 4.13], [1.5, 10.54, 10.69], [7.12, 6.97, 7.36], [11.56, 4.85, 1.5], [0.62, 11.59, 8.67], [2.42, 6.25, 2.62], [11.95, 9.84, 5.31], [2.01, 4.4, 10.98], [9.95, 1.33, 9.21], [1.3, 12.0, 0.07], [1.67, 6.96, 4.71], [8.91, 4.42, 4.38], [10.54, 11.69, 1.74], [0.72, 8.28, 10.36], [3.85, 10.08, 11.03], [9.69, 9.61, 5.99], [7.69, 1.64, 9.85], [11.81, 0.82, 0.41], [1.38, 10.74, 2.08], [8.39, 11.21, 2.52], [3.09, 1.12, 12.05], [3.66, 9.9, 6.56], [8.22, 0.65, 6.39], [3.36, 2.59, 3.87], [9.99, 3.85, 0.0], [4.77, 10.72, 4.59], [1.31, 7.8, 8.13], [3.57, 1.36, 9.75], [6.53, 4.93, 4.53], [9.45, 4.13, 6.6], [5.8, 6.72, 11.19], [9.44, 8.32, 9.69], [10.69, 11.64, 8.94], [0.12, 8.74, 1.64], [5.76, 4.33, 11.38], [9.72, 7.82, 0.29], [11.18, 7.24, 10.81], [7.45, 3.9, 9.88], [10.4, 0.72, 4.82], [11.2, 5.22, 9.53], [3.7, 7.66, 5.79], [6.16, 8.18, 1.95], [5.76, 0.62, 8.91], [1.54, 3.2, 6.07], [0.75, 6.55, 1.01], [1.44, 1.43, 8.61]]}}, "density": {"method": "It's an input.", "g_per_cm3": 2.33}, "pressure": {"method": "The static pressure at that density, in r²SCAN+rVV10 by our DFT code.", "known_error": "It was within 1.5 GPa of VASP's in 19 films. It depends on the quench, and isn't a prediction of a deposited film's stress.", "gpa": -0.5}, "thermal_conductivity": {"method": "Calculated by the harmonic theory of Allen and Feldman, in r²SCAN+rVV10 without spin, by our plane-wave PAW DFT code. That relaxed the cell's atoms again at its volume, to 0.003 eV/Å, and found its force constants by perturbation theory, at 500 eV and the k-point (¼, ¼, ¼). They were interpolated to 4×4×4 wavevectors. The long-ranged forces of the Born charges are left out in this cell, where the filled and empty levels at that k-point, which may be a defect's, lie within 0.5 eV, and the levels there are smeared by 0.05 eV. A mode's diffusivity sums its couplings to the others by the heat flux, and we gave that sum's delta function a Gaussian's standard deviation of 1.1 meV, which is four spacings of the lower half of the modes. The modes have Bose–Einstein statistics, and the structure is frozen at every temperature. Anharmonicity, the long free paths of sound waves, any electrons' heat and a film's interfaces are left out.", "known_error": "It failed its check, and can read far too low. For 17 films of silicon nitride, silicon and carbon at room temperature, it gave a median 0.7 of the measured value, and 0.4 to 1.0 for eight in ten. It told them apart no better than one constant does. Hydrogenated silicon came out at a third of the measured value, and a bulk diamond-like carbon at under a tenth. Three carbon films read 0.8 to 1.5 at room temperature, and 0.4 to 0.9 at 100 K.", "cautions": ["Some of these results are doubtful; see the notes after them."], "at_300_k_w_per_m_k": 0.771, "along_x_y_and_z_at_300_k_w_per_m_k": [0.763, 0.767, 0.784], "by_temperature_w_per_m_k": {"100 K": 0.463, "150 K": 0.61, "200 K": 0.692, "250 K": 0.741, "300 K": 0.771, "400 K": 0.804, "500 K": 0.821, "600 K": 0.83}, "notes_on_the_results": {"cautions": ["In this cell, halving or doubling the Gaussian changes the value at 300 K by 13%.", "In this cell, halving or doubling the Gaussian changes the value at 100 K by 19%."]}}, "run_times": ["r²SCAN+rVV10 relaxation, perturbation theory and Allen–Feldman sums in our DFT code (100 atoms): 1,451 s on 16 vCPUs (AMD EPYC)."]}